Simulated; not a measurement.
{"material": "amorphous Al₂O₃", "defect": "Se in place of Al", "method": "These results are calculated by density functional theory, in the hybrid HSE06 unless a key names another functional. The film is modelled by 6 periodic cells, with no surface, which were chosen from 8 for a low energy and a wide gap. First the learned potential PET-MAD-S 1.6 quenched them from the melt at about 60 K/ps, with springs to keep hot anions from pairing. r²SCAN then aged each by keeping whichever of over 100 local disturbances lowered it, and r²SCAN+rVV10 relaxed it to zero stress. Plain r²SCAN then relaxed its atoms once more. Each site is a random Al atom of a cell. The film only relaxes about the defect, and isn't melted or annealed with it, so an impurity that was there during growth may be bonded otherwise. Our plane-wave PAW DFT code relaxed each charge at fixed volume and spin, first in r²SCAN (500 eV) from distorted starts and from the neighbouring charges' structures, and then in HSE06 (450 eV) from the best of those, at the k-point (¼, ¼, ¼), with Γ too for the band edges. Spin–orbit coupling and zero-point motion are left out. Charged cells have Kumagai and Oba's correction, and vertical levels that of Gake et al., both in our own code, with the film's dielectric constants from perturbation theory in r²SCAN, at Γ in one to three of its cells.", "known_error": "In our tests, mostly on vacancies, H and main-group guests in oxides and nitrides, a site's thermodynamic level in HSE06 moved by 0.05 eV in VASP at the same structures (root mean square), by 0.2 in a cell four times as large, and by 0.2 with 60% more starts, which moved a mean of six sites by 0.1. Most hardly moved, and a few by 1 eV or more. Those starts moved HSE06's vertical levels by 0.4 eV, and formation energies in both HSE06 and r²SCAN by 0.2, apart from two sites in Si₃N₄. Where we compared them, HSE06's gaps of such cells lay from about 1.5 eV under measured ones (SiO₂ and AlN) to about 1 over (Nb₂O₅), so whether a level near an edge is in a real film's gap isn't settled.", "check_against_measurements": "In HSE06, eleven vertical levels in amorphous oxides were 0.9 eV from measured absorption, photoemission and detrapping energies (root mean square), which misses our bar of 0.6, though an absorption also has the attraction that these leave out. The error in a change was 1.2 eV, against 2.1 for predicting none. HSE06's thermodynamic levels in two silicate glasses failed against redox potentials in melts: under 80% of pairs were in order, and changes were worse than predicting none. A melt compensates each charge and these cells don't, and the errors follow the defect's charge, by about 1 eV for each unit.", "definitions": "A level is the Fermi level at which two relaxed charges are equal in energy, whatever barrier lies between them. A vertical level keeps the atoms of its first charge, and has no attraction between electron and hole. Each method's edges are its own highest filled and lowest empty levels of the same cell with nothing added. They can be tail states, and they and the film's own traps can lie on the miscoordinated atoms that a fast quench leaves. U is the level at which a charge gains an electron less that at which it loses one. It is given only at sites where every carrier is on or beside the defect, and the spin on the Se changes in both steps with no bond between anions made or broken, so its mean needn't be the difference of the mean levels. A carrier counts as spread if under about half of it lies in a sphere of 15 atoms' volume. So small a cell can't hold a shallow, hydrogen-like state. A state with no unpaired electron is spin-restricted. Each method has its own state of each charge, which is the lowest that it found, except that one with a spread carrier has to be 0.7 eV lower to count, and one with a carrier trapped elsewhere 0.5 eV. Charges that weren't tried can be lower, as the film itself can trap further carriers. A bond is any contact within 0.45 Å of the covalent radii's sum that no third atom bridges at over 80°. Formation energies have the Fermi level at the method's own valence edge, and exchange atoms with trigonal Se and fcc Al. They leave out what the glass itself gained, where undoing the defect shows a gain. If the Se held all the change, its formal valence would be the charge plus 3. An atom's spin or share is that in its Voronoi cell.", "charges_tried": ["+3", "+2", "+1", "0"], "site": "6 of 6", "place_angstrom": [3.55, 9.36, 9.43], "bonds_of_the_Al_that_was_there_in_r2scan": "O at 1.81, O at 1.82, O at 1.86, O at 1.87, O at 1.99 Å", "the_host_cells_atoms_by_number_of_bonds_in_r2scan": {"Al": {"4": 23, "5": 18, "6": 3}, "O": {"2": 2, "3": 60, "4": 4}}, "structure_before_relaxing_made_from_the_r2scan_host": {"lattice_angstrom": [[10.379, -0.126, -0.168], [-0.122, 10.994, 0.298], [-0.164, 0.294, 10.325]], "positions_angstrom": {"Al1": [9.37, 5.5, 9.98], "Al2": [4.65, 4.14, 8.92], "Al3": [6.24, 9.67, 0.53], "Al4": [5.31, 1.0, 8.33], "Al5": [2.15, 4.43, 6.67], "Al6": [9.16, 10.41, 7.39], "Al7": [10.15, 7.38, 1.06], "Al8": [6.72, 7.25, 6.27], "Al9": [5.57, 5.66, 3.26], "Al10": [0.75, 8.6, 6.04], "Al11": [1.83, 10.7, 7.97], "Al12": [1.16, 7.33, 8.89], "Al13": [2.05, 1.73, 5.33], "Al14": [7.47, 1.43, 6.8], "Al15": [10.28, 11.08, 3.56], "Al16": [8.65, 8.2, 3.78], "Al17": [3.04, 5.98, 4.01], "Al18": [3.95, 3.55, 1.84], "Al19": [4.0, 6.62, 7.93], "Al20": [2.92, 0.42, 2.65], "Al21": [7.67, 2.97, 0.29], "Al22": [0.22, 1.63, 0.87], "Al23": [8.01, 4.48, 5.14], "Al24": [8.55, 0.62, 9.44], "Al25": [1.61, 8.7, 3.57], "Al26": [1.1, 4.72, 2.21], "Al27": [7.91, 8.29, 9.04], "Al28": [9.87, 2.8, 3.22], "Al29": [7.86, 5.78, 2.03], "Al30": [0.35, 6.05, 4.68], "Al31": [4.38, 8.55, 2.34], "Al32": [7.7, 0.39, 2.15], "Al33": [0.78, 10.07, 10.88], "Al34": [10.03, 5.36, 7.37], "Al35": [4.69, 3.72, 5.64], "Al36": [6.99, 10.04, 4.84], "Al37": [2.98, 2.4, 10.17], "Al38": [3.97, 9.02, 6.15], "Al39": [5.11, 0.81, 4.88], "Al40": [5.52, 6.89, 0.17], "Al41": [7.06, 4.31, 7.69], "Al42": [6.58, 2.65, 3.2], "Al43": [0.52, 2.28, 8.1], "O44": [4.55, 5.19, 4.71], "O45": [7.18, 8.22, 4.81], "O46": [6.41, 8.48, 9.95], "O47": [0.77, 9.97, 4.61], "O48": [6.97, 5.53, 6.29], "O49": [1.69, 1.3, 7.05], "O50": [0.57, 3.09, 1.83], "O51": [8.92, 2.34, 10.09], "O52": [8.6, 4.95, 8.4], "O53": [5.81, 9.51, 2.21], "O54": [10.44, 4.52, 3.46], "O55": [5.61, 1.06, 6.58], "O56": [8.2, 3.13, 3.87], "O57": [7.76, 3.13, 6.46], "O58": [5.17, 9.98, 5.28], "O59": [2.89, 7.78, 8.69], "O60": [2.81, 4.63, 2.67], "O61": [3.76, 3.77, 0.11], "O62": [8.71, 7.18, 10.12], "O63": [7.9, 10.87, 6.22], "O64": [0.64, 3.85, 7.33], "O65": [8.39, 4.48, 0.94], "O66": [7.63, 10.67, 0.83], "O67": [3.2, 5.08, 7.87], "O68": [5.5, 3.97, 2.48], "O69": [1.29, 2.3, 9.73], "O70": [0.74, 8.18, -0.24], "O71": [4.92, 7.58, 6.72], "O72": [1.93, 5.6, 5.42], "O73": [5.42, 2.56, 4.56], "O74": [4.33, 7.06, 3.25], "O75": [9.32, 1.2, 2.35], "O76": [6.41, 3.8, 9.38], "O77": [3.05, 9.62, 2.83], "O78": [6.94, 1.99, 1.59], "O79": [3.31, 0.85, 4.36], "O80": [7.06, 1.18, 8.53], "O81": [4.19, 8.06, 0.6], "O82": [9.46, 1.14, 7.66], "O83": [2.98, 3.16, 5.77], "O84": [8.5, 10.0, 3.59], "O85": [2.47, 8.45, 5.41], "O86": [6.21, 6.28, 1.62], "O87": [0.34, 5.85, 1.19], "O88": [2.14, 10.47, 9.74], "O89": [10.05, 7.63, 4.68], "O90": [1.61, 6.89, 3.4], "O91": [10.93, 8.78, 1.91], "O92": [3.58, 1.74, 1.61], "O93": [5.32, 3.91, 7.24], "O94": [10.02, 11.2, 10.48], "O95": [4.12, 2.17, 8.88], "O96": [3.39, 10.0, 7.56], "O97": [0.5, 5.73, 9.14], "O98": [4.87, 10.58, 9.69], "O99": [1.16, 11.48, 2.37], "O100": [6.63, 0.63, 3.67], "O101": [5.1, 6.08, 9.18], "O102": [7.79, 7.94, 7.4], "O103": [0.53, 7.24, 7.24], "O104": [0.4, 9.88, 7.29], "O105": [7.31, 5.49, 3.72], "O106": [0.53, 1.77, 4.43], "O107": [8.49, 9.93, 8.92], "O108": [8.81, 7.24, 2.33], "O109": [9.52, 5.26, 5.68], "Se110": [3.55, 9.36, 9.43]}}, "gap_in_hse06_ev": 5.28, "gap_in_r2scan_ev": 4.16, "levels": [{"charges": "+3/+2", "above_valence_edge_in_hse06_ev": 0.03, "below_conduction_edge_in_hse06_ev": 5.25, "above_valence_edge_in_r2scan_ev": -1.03}, {"charges": "+2/+1", "above_valence_edge_in_hse06_ev": 0.09, "below_conduction_edge_in_hse06_ev": 5.19, "above_valence_edge_in_r2scan_ev": -0.65}, {"charges": "+1/0", "above_valence_edge_in_hse06_ev": 2.1, "below_conduction_edge_in_hse06_ev": 3.18, "above_valence_edge_in_r2scan_ev": 1.0}], "vertical_levels": [{"from_charge": "+3", "to_charge": "+2", "above_valence_edge_in_hse06_ev": 2.17, "below_conduction_edge_in_hse06_ev": 3.11}, {"from_charge": "+2", "to_charge": "+1", "above_valence_edge_in_hse06_ev": 1.69, "below_conduction_edge_in_hse06_ev": 3.59}, {"from_charge": "+1", "to_charge": "0", "above_valence_edge_in_hse06_ev": 5.27, "below_conduction_edge_in_hse06_ev": 0.01}, {"from_charge": "0", "to_charge": "+1", "above_valence_edge_in_hse06_ev": -0.17, "below_conduction_edge_in_hse06_ev": 5.44, "notes_on_hse06": ["Here it lies within the valence band."]}], "u_by_charge_in_hse06_ev": {"+2": 0.06, "+1": 2.01}, "states_in_hse06": [{"charge": "+3", "unpaired_electrons": 0, "lowest_of_the_charges_tried_at_fermi_levels": "below 0.03 eV", "formation_energy_in_r2scan_ev": 9.34, "correction_included_in_hse06_ev": 2.32, "bonds_of_the_added_Se": "O at 1.64, O at 1.71, O at 1.77, O at 1.79, O at 1.84 Å", "other_minima": [{"uncorrected_energy_over_this_in_hse06_ev": -0.27, "unpaired_electrons": 0, "carriers": "some trapped elsewhere in the film"}, {"uncorrected_energy_over_this_in_hse06_ev": 0.39, "unpaired_electrons": 2, "carriers": "some trapped elsewhere in the film"}], "unpaired_electrons_tried_in_either_method": [0, 2], "starts": {"HSE06": 3, "r²SCAN": 16}, "largest_force_ev_per_angstrom": 0.019, "relaxed_positions_of_atoms_that_moved_over_0.15_angstrom": {"Al3": [6.38, 9.6, 0.69], "Al6": [8.42, 9.58, 7.05], "Al11": [0.13, 11.07, 8.22], "Al13": [1.97, 1.62, 5.46], "Al31": [4.38, 8.59, 2.5], "Al33": [0.85, 10.12, 11.07], "Al36": [6.86, 10.05, 4.63], "Al43": [0.45, 2.5, 8.12], "O49": [1.42, 1.2, 7.15], "O53": [5.88, 9.38, 2.32], "O63": [7.64, 10.81, 6.13], "O66": [7.76, 10.61, 0.83], "O70": [0.86, 8.21, -0.12], "O82": [9.38, 1.27, 7.67], "O85": [2.48, 8.59, 5.7], "O88": [2.38, 10.38, 9.99], "O91": [10.76, 8.79, 1.98], "O94": [10.26, 11.03, 9.87], "O96": [4.0, 9.97, 7.9], "O98": [4.87, 10.59, 9.98], "O99": [1.11, 11.34, 2.04], "O104": [-0.2, 9.81, 7.07], "O107": [8.34, 9.92, 8.78]}}, {"charge": "+2", "unpaired_electrons": 1, "carriers": "on or beside the defect", "lowest_of_the_charges_tried_at_fermi_levels": "above 0.03 eV and below 0.09 eV", "formation_energy_in_r2scan_ev": 8.32, "correction_included_in_hse06_ev": 1.09, "bonds_of_the_added_Se": "O at 1.67, O at 1.72, O at 1.84, O at 2.02, O at 2.17 Å", "atoms_with_most_spin": [{"atom": "O81", "spin": 0.27, "from_the_added_atom_angstrom": 2.2, "bonds": "Al at 1.81, Al at 1.83, Se at 2.17 Å"}, {"atom": "Se110", "spin": 0.22}, {"atom": "O59", "spin": 0.17, "from_the_added_atom_angstrom": 2.0, "bonds": "Al at 1.80, Al at 1.80, Se at 2.02 Å"}, {"atom": "O96", "spin": 0.12, "from_the_added_atom_angstrom": 1.7, "bonds": "Se at 1.72, Al at 1.87 Å"}], "other_minima": [{"uncorrected_energy_over_this_in_hse06_ev": 0.15, "unpaired_electrons": 1, "carriers": "some trapped elsewhere in the film"}], "unpaired_electrons_tried_in_either_method": [1], "starts": {"HSE06": 3, "r²SCAN": 24}, "largest_force_ev_per_angstrom": 0.026, "relaxed_positions_of_atoms_that_moved_over_0.15_angstrom": {"Al6": [8.43, 9.58, 7.09], "Al11": [0.18, 11.05, 8.26], "Al13": [1.98, 1.6, 5.45], "Al27": [7.8, 8.26, 9.15], "Al33": [0.91, 10.09, 11.06], "Al36": [6.86, 10.04, 4.64], "Al43": [0.46, 2.49, 8.13], "O49": [1.44, 1.2, 7.16], "O63": [7.68, 10.81, 6.13], "O81": [4.11, 7.93, 0.74], "O85": [2.44, 8.53, 5.55], "O88": [2.4, 10.41, 9.94], "O94": [10.27, 11.02, 9.9], "O96": [3.74, 10.05, 7.71], "O98": [4.92, 10.71, 9.84], "O99": [1.12, 11.35, 2.08], "O104": [-0.18, 9.8, 7.12], "O107": [8.3, 9.92, 8.81], "Se110": [3.65, 9.48, 9.33]}}, {"charge": "+1", "unpaired_electrons": 0, "carriers": "on or beside the defect", "lowest_of_the_charges_tried_at_fermi_levels": "above 0.09 eV and below 2.10 eV", "formation_energy_in_r2scan_ev": 7.66, "correction_included_in_hse06_ev": 0.3, "bonds_of_the_added_Se": "O at 1.70, O at 1.79, O at 1.85 Å", "unpaired_electrons_tried_in_either_method": [0, 2], "starts": {"HSE06": 2, "r²SCAN": 32}, "largest_force_ev_per_angstrom": 0.032, "relaxed_positions_of_atoms_that_moved_over_0.15_angstrom": {"Al3": [6.33, 9.68, 0.77], "Al4": [5.47, 1.86, 8.0], "Al14": [7.64, 1.38, 6.74], "Al31": [4.41, 8.54, 2.49], "Al33": [0.77, 10.13, 11.06], "O46": [6.31, 8.58, 9.99], "O53": [5.94, 9.3, 2.39], "O55": [5.76, 1.07, 6.45], "O59": [2.76, 7.73, 8.61], "O67": [3.35, 5.04, 7.77], "O88": [2.29, 10.4, 9.74], "O93": [5.37, 3.59, 7.25], "O96": [3.36, 10.17, 7.27], "O98": [4.7, 10.74, 10.41], "O99": [1.19, 11.36, 2.24], "Se110": [3.85, 9.52, 9.59]}}, {"charge": "0", "unpaired_electrons": 1, "carriers": "on or beside the defect", "lowest_of_the_charges_tried_at_fermi_levels": "above 2.10 eV", "formation_energy_in_r2scan_ev": 8.66, "bonds_of_the_added_Se": "O at 1.93, O at 1.98, O at 1.99, O at 2.15 Å", "atoms_with_most_spin": [{"atom": "Se110", "spin": 0.55}, {"atom": "O88", "spin": 0.27, "from_the_added_atom_angstrom": 2.4, "bonds": "Al at 1.77, Al at 1.81 Å"}], "other_minima": [{"uncorrected_energy_over_this_in_hse06_ev": 0.38, "unpaired_electrons": 1}], "unpaired_electrons_tried_in_either_method": [1], "starts": {"HSE06": 2, "r²SCAN": 19}, "largest_force_ev_per_angstrom": 0.036, "relaxed_positions_of_atoms_that_moved_over_0.15_angstrom": {"O59": [2.78, 7.6, 8.57], "O81": [4.18, 7.88, 0.64], "O88": [2.06, 10.78, 9.78], "O96": [3.32, 10.04, 7.41], "O98": [4.93, 10.68, 9.82], "Se110": [3.8, 9.14, 9.31]}}]}